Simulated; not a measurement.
{"formula": "ZrIrAs", "space_group": "F-43m", "property": "effective masses", "method": {"name": "r²SCAN without spin–orbit coupling or phonons, as the bare bands' conductivity masses, averaged over each edge's carriers at 300 K", "program": "The DFT code and BoltzTraP2 26.3.1", "known_error": "In our tests against HSE06 with spin–orbit coupling, r²SCAN's mean masses were 8% off for the electrons of 12 semiconductors and 13% off for the holes of nine, which were mostly too light."}, "notes": ["The distance to the next band is the least at one k-point, among the states within 0.1 eV of the edge.", "A density-of-states mass gives the effective density of states at 300 K, and can lie under the conductivity mass where a band isn't parabolic.", "Spin–orbit coupling on its heavy atoms can change the masses markedly.", "Spin–orbit coupling splits a degenerate valence top, and in our tests on nine cubic crystals made the holes' density-of-states mass 1.8 times lighter.", "The remaining notes are on the crystal's structure and ground state.", "With spin–orbit coupling a gap in r²SCAN is usually too narrow, so it needn't be nearer the real one than the gap without."], "values": {"electron_mass_mₑ": 0.13, "electron_density_of_states_mass_mₑ": 0.12, "effective_density_of_conduction_states_at_300_K_per_cm3": 1e+18, "conduction_bottom_at": "Γ", "distance_to_the_next_conduction_band_eV": 2.07, "hole_mass_mₑ": 0.5, "hole_density_of_states_mass_mₑ": 1.8, "effective_density_of_valence_states_at_300_K_per_cm3": 6.2e+19, "valence_top_at": "Γ", "distance_to_the_next_valence_band_eV": 0.0}, "structure": {"cell": {"a": 6.123}, "sites": [["Zr", "4a", 0, 0, 0], ["Ir", "4c", 0.25, 0.25, 0.25], ["As", "4b", 0.5, 0.5, 0.5]], "relaxed_in": "r²SCAN", "starting_structure": "a calculated one from the Materials Project"}, "ground_state": {"method": "r²SCAN", "program": "dft", "energy_above_hull_meV_per_atom": 0, "magnetic_order": "none"}, "notes_on_the_results": {"notes": ["Three bands meet at the valence top.", "The remaining notes are on the crystal's structure and ground state.", "At its size, the gap in r²SCAN is typically 20 to 40% too narrow, by our tests, and can be under half the real one."]}, "run_times": {"this_property": ["r²SCAN single point with band energies, 7 runs (3 atoms, 7×7×7 k-mesh): from 5 s (bands at 1 k-point) to 13 s (bands at 320 k-points) on 4 vCPUs, summing to 63 s.", "BoltzTraP2, band interpolation and Boltzmann transport (3 atoms, 4 bands, 622 irreducible k-points): 52 s on 4 vCPUs (AMD EPYC).", "Together these used 7.7 vCPU-minutes."]}}